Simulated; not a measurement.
{"formula": "Bi2O2(SeO4)", "space_group": "Ccce", "property": "point defect", "of": {"defect": "V on Bi's site"}, "method": {"name": "r²SCAN supercell at one k-point, searched from several starting structures in PBEsol, relaxed in VASP, given its energies by single points in our DFT code, corrected for its size, and set against HSE06's band edges", "program": "VASP 6.6.1 for the supercells' structures, with our DFT code for their energies, our DFT code for the band edges and the permittivity, and pydefect 0.10.1 for the correction", "known_error": "Twenty-nine levels of Ti to Cu, nearly all in tetrahedral semiconductors, were 0.2 eV from measured ones on average, but both in gaps of over 3.5 eV were 0.8 too high; formation energies were 0.5 eV off for Schottky and Frenkel pairs, nearly all in halides, and a like calculation of neutral oxygen vacancies was 0.8 eV off. All those tests but the oxygen vacancies' had VASP's energies for the supercells, and not our DFT code's. The cells weren't relaxed again in our DFT code, which would usually change the energies only slightly."}, "notes": ["Charges from +2 to −2 were calculated, in a supercell of 72 atoms whose images lie 10.0 Å apart. There, at one mean-value k-point, away from Γ, VASP relaxed 28 defect structures with PBEsol, and then, with r²SCAN, the best at each charge that the defect held. A relaxation stops, often at its first step in the second functional, once it is predicted to gain under 4 meV more in the first or 8 meV in the second, and that gain is counted. One that runs out of steps may have up to 50 meV left. The size correction (after Kumagai and Oba) uses a static permittivity of 23 to 63 by axis.", "Only the nearest neighbours are listed, so longer bonds may be left out. In such a compound of Bi, HSE06's gap may be too wide as well as too narrow, and the levels' depths err with it. The edges' error also passes into the formation energies of charged states, and of those with a shallow or localised carrier.", "The remaining notes are on the crystal's structure and ground state.", "With spin–orbit coupling a gap in r²SCAN is usually too narrow, so it needn't be nearer the real one than the gap without."], "caution": "Some of these results are doubtful; see the notes after them.", "structure": {"origin_choice": 2, "cell": {"a": 5.727, "b": 15.221, "c": 5.746}, "sites": [["Bi", "8f", 0, 0.5788, 0.25], ["Se", "4a", 0, 0.25, 0.25], ["O", "8h", 0.25, 0, 0.0116], ["O", "16i", 0.1569, 0.1803, 0.4063]], "relaxed_in": "r²SCAN", "starting_structure": "a guess, made by putting other elements into another crystal's structure, and relaxing or resizing it with learned potentials"}, "values": {"host_band_gap_eV": 3.53, "stable_charges": [2, 0, -2], "transition_levels": [{"charges": "+2/0", "above_valence_band_eV": 1.22, "below_conduction_band_eV": 2.31}, {"charges": "0/-2", "above_valence_band_eV": 2.1, "below_conduction_band_eV": 1.42}], "formation_energy_with_fermi_level_at_valence_band_top_eV": {"+2": -0.8, "0": 1.64, "-1": 4.29, "-2": 5.84}, "formation_energy_with_fermi_level_in_mid_gap_eV": 1.64, "growth_for_these_energies": {"chemical_potentials_from_elements_at_0_K_eV": {"V": -8.5, "Bi": -3.07}, "in_equilibrium_with": ["the phases into which the crystal would decompose, in its place", "solid Bi₁₄O₁₆(SeO₄)₅ (structure by analogy)", "solid Bi₂O(SeO₄)₂ (structure by analogy)", "solid Bi₂O₂(SeO₃) from the Materials Project", "solid BiVO₄ from the Materials Project"]}}, "ground_state": {"method": "r²SCAN", "program": "our DFT code", "energy_above_hull_meV_per_atom": 9, "magnetic_order": "none"}, "notes_on_the_results": {"notes": ["Aligned by the mean electrostatic potential, HSE06's valence-band top lies 0.53 eV below r²SCAN's, and its conduction-band bottom 0.29 eV above r²SCAN's, whose gap is 2.70 eV with the supercell's settings. These values leave out spin–orbit coupling, which narrows the ground state's gap by 0.48 eV. Unless it is said below, a deep level stays put while those edges move, so its depth changes by that edge's shift.", "The formation energies and levels are from single points in our DFT code with r²SCAN, at the same k-point, on the structures that VASP relaxed: the perfect cell's and the defect's at charges of +2, +1, 0, −1 and −2, and also as the trapped electron distorts it. The elements' energies are our DFT code's too, as the chemical potentials are. The structures, the spins, the orbitals that decide which states count and the relaxation that follows a capture are VASP's. So are r²SCAN's own gap and band edges above.", "The level (+2/0) takes more than one electron at once (negative U), and there the charge +1 lies 0.31 eV higher. The level (0/−2) takes more than one electron at once (negative U), and there the charge −1 lies 0.55 eV higher.", "At a charge of +2, it has 5 O at 1.68 to 2.19 Å, where Bi had 8 O at 2.32 to 2.66 Å (of which 3 O are now 3.23 to 3.44 Å away), and lies 0.7 Å off the site, and one O atom has moved 0.8 Å towards the defect's site. At a charge of 0, it has 5 O at 1.58 to 2.06 Å, where Bi had 8 O at 2.32 to 2.66 Å (of which 3 O are now 3.44 to 3.49 Å away), and lies 0.7 Å off the site, and one O atom has moved 1.9 Å towards the defect's site. At a charge of −2, it has 4 O at 1.65 to 1.87 Å, where Bi had 8 O at 2.32 to 2.66 Å (of which 4 O are now 2.89 to 3.15 Å away), and lies 0.3 Å off the site, and 2 O atoms have moved 1.2 to 1.3 Å towards the defect's site.", "By these energies the crystal can't form from O₂ at 1000 K and 1 bar (−1.10 eV for O), so, of the growths that its competing phases allow, the one that needs the least of that gas is taken, whether or not it is the best. These energies put the crystal 9 meV per atom above its competing phases of other formulas, which is within the functional's error, so it is taken as level with them, which narrows the chemical potentials' range or fixes them.", "At a charge of +2 the defect can capture an electron from the conduction-band bottom, which frees 2.00 eV. Its luminescence isn't settled, since its level (+2/+1) turns on whether one of its orbitals moves with a band edge, which is in doubt, so these numbers are only for information. The atoms then rearrange, by 13.8 amu^½ Å in mass-weighted distance, and give 1.80 eV to phonons, so the emission peaks at 0.20 eV. Of that relaxation, 0.25 eV is the correction for the cell's size, mostly for the ions' polarisation beyond it. The motion and its forces are only those within the cell. An atom moves by 1.5 Å or more, so that distance is too long if a like site lies nearer. By the forces that set off that motion, the phonons' mean energy is 48 meV, and so the Huang–Rhys factor is 38. That makes the band 0.69 eV wide at half its height in the cold, and 0.81 eV at 300 K. The two states' parabolas cross 0.01 eV up, which is the classical barrier to capture without light. Any error in HSE06's gap passes into these energies. This capture is at the level (+2/+1), 1.52 eV above the valence-band top and 2.00 eV below the conduction-band bottom. That isn't among the levels above, since the state at a charge of +1 misses being stable by 0.31 eV where it comes nearest. In that state, with one unpaired electron and 69% of the atoms' spin on three O and one Se, it has 5 O at 1.58 to 2.03 Å, where Bi had 8 O at 2.32 to 2.66 Å (of which 3 O are now 3.44 to 3.48 Å away), and lies 0.7 Å off the site, and one O atom has moved 1.9 Å towards the defect's site.", "Where V has a partly filled d or f shell, its levels are less sure, since r²SCAN misplaces such a shell. Not every starting structure settled in the search for a distortion that traps an electron at a charge of +2, so a lower state at a charge of +1 may have been missed.", "These numbers aren't settled, and are only for information. With the Fermi level at the valence-band top, the formation energy came out at 0.73 eV at a charge of +1.", "With the Fermi level less than 0.40 eV above the valence-band top, or less than 0.61 eV below the conduction-band bottom, its energy is below zero, so it would form until it had pushed the Fermi level back.", "The remaining notes are on the crystal's structure and ground state.", "Without spin–orbit coupling, a wide gap in r²SCAN of an oxide of Bi is typically within about 10% of the measured edge of absorption."]}, "run_times": {"this_property": ["Our DFT code, r²SCAN single point, 2 runs (18 atoms): 10 s (36 k-points) and 22 s (160 k-points) on 4 vCPUs (AMD EPYC).", "Our DFT code, HSE06 single point with band energies (18 atoms, 36 k-points, bands at 3 k-points): 70 s on 16 vCPUs (AMD EPYC).", "Our DFT code, r²SCAN single point with band energies (18 atoms, 72 k-points, bands at 4 k-points): 17 s on 4 vCPUs (AMD EPYC).", "Our DFT code, r²SCAN DFPT Γ-point phonons, permittivity and Born charges with their ground state (18 atoms, 75 k-points, further k-points of its own for the field's response): 56 s on 16 vCPUs (AMD EPYC).", "pydefect, finite-size charge corrections, 36 runs: 2 to 7 s each on 4 vCPUs (AMD EPYC), summing to 1.8 min.", "Our DFT code, r²SCAN single point, 7 runs (72 atoms, 1 k-point): from 18 s (charged cell) to 58 s on 4 vCPUs (Intel Xeon), summing to 4.2 min.", "Our DFT code, r²SCAN single point with band energies (18 atoms, 72 k-points, bands at 14 k-points): 53 s on 4 vCPUs (Intel Xeon).", "Its runs, timed or not, include those on the perfect crystal, and any on an element, but not those behind its hull of competing phases."]}}